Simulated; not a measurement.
{"formula": "LiTlZrF6", "space_group": "P-31c", "property": "Bader charges", "method": {"name": "r²SCAN, with Bader's analysis of the density", "program": "our DFT code", "known_error": "In our tests on over 100 crystals, our DFT code's and VASP's mean charges of an element differed by 0.01 e in the median, and by about 0.3 e at most, in perchlorates, where our DFT code's match a calculation with all the electrons."}, "notes": ["A Bader charge is not an oxidation state: in a salt it's usually smaller, and in an alloy it also counts how the atoms share the space.", "Our own script averages the atoms' charges, and gives any maximum of the density on a bond between two like atoms of a non-metal or metalloid to those atoms.", "The values leave out spin–orbit coupling.", "The remaining notes are on the crystal's structure and ground state.", "The gap of a halide in r²SCAN is typically 25 to 35% too narrow, by our tests.", "With spin–orbit coupling a gap in r²SCAN is usually too narrow, so it needn't be nearer the real one than the gap without."], "structure": {"cell": {"a": 5.414, "c": 12.08}, "sites": [["Li", "2c", "1/3", "2/3", 0.25], ["Tl", "2b", 0, 0, 0], ["Zr", "2d", "2/3", "1/3", 0.25], ["F", "12i", 0.0032, 0.3847, 0.6567]], "relaxed_in": "r²SCAN", "starting_structure": "a calculated one from the Alexandria database"}, "values": {"mean_charges_e": {"Li": 0.92, "Tl": 0.93, "Zr": 2.86, "F": -0.79}, "mean_basin_volumes_Å3": {"Li": 3.0, "Tl": 32.1, "Zr": 9.9, "F": 16.9}}, "ground_state": {"method": "r²SCAN", "program": "our DFT code", "energy_above_hull_meV_per_atom": 44, "magnetic_order": "none"}, "notes_on_the_results": {"notes": ["The basins leave out 5% of the cell, where the density is under 0.001 electrons per bohr³."]}, "run_times": {"this_property": ["Our DFT code, r²SCAN single point with Bader charges (18 atoms, 147 k-points): 21 s on 4 vCPUs (Intel Xeon)."]}}